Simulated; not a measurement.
{"formula": "LaAuAs2", "space_group": "Pnma", "property": "relaxed structure and formation energy", "method": {"name": "r²SCAN", "program": "dft", "known_error": "On compounds other than oxides and halides in our tests, it missed measured formation enthalpies by 0.06 eV per atom and volumes by 1.6% on average. Its competing phases and elements may have used any of our builds. Put on one zero, their energies agreed within 0.13 meV per atom in nine of ten, but about one magnetic run in fifty ended in another state."}, "notes": ["A learned potential took the relaxation's first steps, and DFT finished it. No distortion of lower symmetry was looked for, except any that an order of spins or orbitals brings, so the crystal may be unstable against one.", "The values with spin–orbit coupling rest on a further run, with no atom moved. All the others leave it out.", "The hull is built from a list of measured and predicted phases of these elements, in the same method. Most of those were relaxed by a learned potential and then loosely by DFT, which in a few left the potential's cell as it was.", "In our tests the cohesive energies of 22 transition metals missed by 0.4 eV per atom on average, and a compound carries its elements' errors in proportion.", "The states at the Fermi level are averaged over about 0.1 eV.", "A label such as As1 counts that element's sites, in the structure's order.", "The formation energy is relative to double hcp La, fcc Au and black As (not its usual form)."], "structure": {"cell": {"a": 21.034, "b": 4.111, "c": 4.224}, "sites": [["La", "4c", 0.1185, 0.25, 0.2169], ["Au", "4c", 0.2471, 0.25, 0.68], ["As", "4c", 0.0028, 0.25, 0.6856], ["As", "4c", 0.3369, 0.25, 0.2244]], "relaxed_in": "r²SCAN", "before_relaxation": {"source": "a guess, made by putting other elements into another crystal's structure, and relaxing or resizing it with learned potentials", "space_group": "Pnma", "cell": {"a": 20.634, "b": 4.165, "c": 4.255}, "sites": [["La", "4c", 0.119, 0.25, 0.2075], ["Au", "4c", 0.2464, 0.25, 0.6867], ["As", "4c", 0.0034, 0.25, 0.679], ["As", "4c", 0.3367, 0.25, 0.2142]]}}, "values": {"formation_energy_eV_per_atom": -0.93, "energy_above_hull_meV_per_atom": 10, "cohesive_energy_eV_per_atom": 4.2, "band_gap_eV": 0.0, "states_at_fermi_level_per_eV_per_atom": 0.13, "unenhanced_sommerfeld_coefficient_mJ_per_K2_per_mol_of_atoms": 0.3, "density_g_per_cm3": 8.83, "volume_Å3_per_atom": 22.83, "magnetic_order": "none", "formation_energy_with_spin_orbit_eV_per_atom": -0.931, "band_gap_with_spin_orbit_eV": 0.0, "states_at_fermi_level_with_spin_orbit_per_eV_per_atom": 0.13, "dimensions_of_bonding": 3, "is_polar": false, "nearest_neighbours_Å": {"As–As": 2.59, "Au–As": 2.7, "La–As": 3.07}, "neighbours": {"La": "8 As at 3.07 to 3.31 Å and 4 Au (1 at 3.34, 2 at 3.50 and 1 at 3.53 Å)", "Au": "4 As (1 at 2.70, 2 at 2.72 and 1 at 2.98 Å), 4 Au at 2.95 Å and 4 La (1 at 3.34, 2 at 3.50 and 1 at 3.53 Å) [AuAs₄ tetrahedron, uneven bonds, angles 96 to 120°]", "As1": "2 As at 2.59 Å (105° apart) and 4 La (1 at 3.14, 2 at 3.30 and 1 at 3.31 Å)", "As2": "4 Au (1 at 2.70, 2 at 2.72 and 1 at 2.98 Å) and 4 La (2 at 3.07 and 2 at 3.11 Å)"}, "lowest_mixture_of_other_formulas": [{"formula": "La2AuAs3", "space_group": "Pnma", "share_of_atoms": 0.75, "formation_energy_eV_per_atom": -1.241, "structure_is_by_analogy": true}, {"formula": "Au2As3", "space_group": "C2/m", "share_of_atoms": 0.208, "formation_energy_eV_per_atom": -0.048, "structure_is_by_analogy": true}, {"formula": "Au", "share_of_atoms": 0.042}], "energy_above_that_mixture_meV_per_atom": 10}, "notes_on_the_results": {"notes": ["Through its 8 As, La shares faces with 4 La, edges with 4 La and 4 Au, and corners with 4 La and 8 Au. Through its 4 As, Au shares edges with 4 La and 4 Au, and corners with 8 La and 4 Au (Au–As–Au 96 to 98°).", "Another structure of this formula, one built by analogy with a form of PrAuAs₂, in space group Pbcm, lies 5 meV per atom below the crystal, which counts as a tie, and has nearly the same volume.", "The relaxed crystal is itself among the listed phases, one built by analogy with a form of NdAuAs₂.", "No lower state came from starting with parallel spins.", "Its electrons could fill whole bands, but these overlap the next by at least 0.92 eV."]}, "run_times": {"relaxation_and_ground_state": ["The learned potential PET-MAD, first guess at the structure, which DFT may not use (16 atoms): 20 s on 4 vCPUs (AMD EPYC).", "r²SCAN single point, 2 runs (16 atoms): 18 s (98 k-points, light settings) and 21 s (30 k-points, spin-polarised) on 4 vCPUs (AMD EPYC).", "r²SCAN single point, 3 runs (16 atoms): from 13 s (98 k-points, spin-polarised, light settings) to 17 s (240 k-points) on 16 vCPUs (AMD EPYC), summing to 44 s.", "r²SCAN relaxation (16 atoms, 100 k-points, 9 steps): 34 s on 16 vCPUs (AMD EPYC).", "r²SCAN single point with band energies (16 atoms, 128 k-points, bands at 156 k-points): 31 s on 16 vCPUs (AMD EPYC).", "r²SCAN single point with density of states (16 atoms, 50 k-points, 400-point k-mesh for the density of states): 16 s on 16 vCPUs (AMD EPYC).", "r²SCAN+SOC single point with density of states (16 atoms, 50 k-points, 400-point k-mesh for the density of states): 64 s on 16 vCPUs (AMD EPYC).", "Together these used 54 vCPU-minutes."]}}